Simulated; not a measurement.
{"property": "capture of carriers at a defect's level", "host": "α-Al₂O₃", "formula": "Al2O3", "space_group": "R-3c", "defect": "Zn on a site of Al next to Zn on a site of Al", "symbol": "Zn_Al–Zn_Al", "level": "(+2/+1)", "series": ["Capture at the levels of Zn_Al–Zn_Al in α-Al₂O₃", "Capture at the (+2/+1) level of Zn_Al in α-Al₂O₃, alone and with a neighbouring defect"], "method": "Every value is calculated by DFT, and not measured, in our plane-wave PAW DFT code. Each is under its method's name: the screened hybrid HSE06; DD-r²SCAN, which is r²SCAN with a share of 1/ε∞ = 0.322 of unscreened exact exchange; the middle-range hybrid HISS; or plain r²SCAN, whose gap is too narrow. The cell has 190 sites, on r²SCAN's lattice, with one mean-value k-point and smooth cutoffs centred on 510 eV (HSE06 and HISS) and 540 eV (DD-r²SCAN and r²SCAN). Each charge's start came from a search of many sites, shapes and spins in r²SCAN and HSE06, on an earlier build. HSE06 relaxed those starts. To find two states that a downhill path joins, one charge's structure is then given the other charge and relaxed. Each method relaxed both states at those spins, and followed each along the line through the minima, with closed shells kept unpolarised. Lower electronic states were searched for at both minima's structures, and not at the other points. The points take a looser SCF tolerance than the default, which moved a test's energy by under 0.2 meV. Where the carrier leaves its orbital on the defect, the difference of the two curves is extended as a straight line. Levels have Kumagai and Oba's correction (Phys. Rev. B 89, 195205), and count from that method's own band edges. The ions beyond the cell are added, as a second vibration that a point charge displaces, to the relaxation energies, Huang–Rhys factors, light, barriers and cross-sections. Cross-sections follow Alkauskas, Yan and Van de Walle (Phys. Rev. B 90, 075202), on each method's anharmonic curves. All take HSE06's electron–phonon coupling with the bands within 26 meV of the edge, uncorrected for the cell's charge, and a point charge's Sommerfeld factor at HSE06's harmonic mean mass. That analysis is by our own code. There is no spin–orbit coupling, dispersion term, vibrational entropy or narrowing of the gap by vibrations.", "lab_check": {"result": "This kind missed most of the marks that were set before it was compared with measurements. Only its levels passed. The figures are HSE06's, mostly for Si, Ge and GaN, and no gate oxide or silicon nitride was checked.", "levels": "Passed in HSE06 and DD-r²SCAN, and missed in the other two. 55 of 57 were found, and missed by 0.13 eV on average (10% of the gap), and by up to 0.67. DD-r²SCAN's missed by 0.13, HISS's by 0.18 and r²SCAN's by 0.28. Differences within a host missed by 0.14 eV, which is 90% of their mean size, though those over 0.2 eV had the right sign in 93% of pairs. The only three in oxides (Ga₂O₃ and ZnO) were all about 0.4 eV too shallow (34 to 71% of their depth). HSE06's gaps of GaN and AlN are 8% too narrow, and the other hybrids' 5 to 16% too wide. Oxides' gaps may be further off.", "relaxation_energies": "Missed. 20 were too large by 0.17 eV on average (53% of the measured mean), as an offset and not a factor, and the other hybrids' were larger still. In GaN about 0.07 eV of that comes from how the measured ones are defined. Changes within a host were good to 28%, and those over 0.1 eV had the right sign in 96% of pairs. Ten phonon energies were 37% too low, largely as they leave out the ions beyond the cell.", "light": "Missed. All 16 energies were too low, by 0.45 eV on average (17%; DD-r²SCAN's missed by 12% and HISS's by 11%) and by up to 1.3 in ZnO, though changes over 0.2 eV within a host all had the right sign. Ten widths in GaN were within 11% on average, but their order was unreliable.", "cross_sections": "Missed badly. 30 of 44 got a value. The 16 that release under three times their relaxation energy were off by a median factor of 10, and by up to 10⁵. The other 14 were off by a median factor of about 6,000, and by up to 10¹⁰ or more, nearly all too low, as were all 7 at attractive centres.", "barriers": "Missed. The cross-sections' own had a value for only 11, which missed by 0.02 eV on average, or as much as their size. Of the 16 classical barriers on the curves, 8 were under 0.1 eV, and the rest were 0.12 to 2.3 eV. So a high barrier or a small cross-section here doesn't show that the real capture is slow."}, "known_error": "A random sample, of 69 levels of 25 defects, was repeated in HSE06 in a cell about twice as large, at one k-point. In gaps over 2 eV the levels moved by 0.3% of the gap on average, the relaxation energies by 1.5% of their mean and the barriers by 5% of theirs. In narrower gaps those were 1.3%, 7% and 27%, the last mostly in a few cases. Cross-sections typically moved under twofold, but at worst by over 10⁵ (in Ge). By the later, fuller set of those repeats, about one in nine distances between the minima, and one in seven Huang–Rhys factors, moved by 10% or more. Searching 26 crossings in all coordinates changed their barriers by about 20% of their mean, and lowered 5 by over 0.1 eV. In a small cell, VASP's HSE06 repeated 172 sums of the two relaxation energies to 0.3% of their mean in the wider gaps, and to 0.5% in the narrower. In one more it ended in another electronic state, and was 55% higher. A barrier that rests on an extended curve is rough. Searching 61 defects again, with three times the random moves, found a lower state at 7 of their 183 stable charges (4%).", "definitions": "Q is the mass-weighted distance along the straight line from the higher charge's minimum (x = 0) to the lower's (x = 1). A charge's relaxation energy is its energy at the other's structure above its own minimum. Its phonon energy is from the cell's curvature along Q about that minimum, and its Huang–Rhys factor counts the phonons in its relaxation. A barrier on the curves is the least classical energy at which the two states meet, with the carrier at its band's edge. Tunnelling or a crossing off the line can make a real activation energy far lower, and a repulsive centre's field adds to it. Marcus's is (released − λ)²/4λ, for the mean relaxation energy λ, where the two are within twofold. A capture is inverted if it releases more than the final charge's relaxation energy. Light's energies are vertical ones, between the level and that band's edge. They're given where they lie in the gap and both charges keep the carrier on the defect, and don't show that it glows. A width is at half height, for a Gaussian. It takes one vibration along the line for all those in the cell, and so is narrower than they would give wherever soft and stiff ones both take part. A cross-section is for direct capture by many phonons alone, into one final structure, and is the coefficient over √(3kT/m), with the density-of-states mass. It leaves out capture through excited or hydrogen-like states, other vibrations, Auger capture and light, so a real one can be far larger. The carrier is taken to be in its band, though many oxides trap holes by themselves. A host's atom between the sites, with an empty site beside it, has sometimes just swung aside by about 1 Å, with its bonds whole. A small v is a vacancy.", "notes_with_values_in_HSE06_unless_they_name_another_method": ["Some of these results are doubtful; see the notes after them."], "band_gap_eV": {"HSE06": 8.11, "DD-r²SCAN": 10.15, "HISS": 9.45, "r²SCAN": 7.15}, "level_above_valence_band_eV": {"HSE06": 0.24, "DD-r²SCAN": 1.12, "HISS": 0.59, "r²SCAN": -0.23}, "distance_between_the_minima_u½Å": {"HSE06": 1.24, "DD-r²SCAN": 1.79, "HISS": 1.76, "r²SCAN": 0.56}, "longest_move_of_an_atom_Å": {"HSE06": 0.1, "DD-r²SCAN": 0.16, "HISS": 0.16, "r²SCAN": 0.04}, "part_of_each_relaxation_energy_from_ions_beyond_the_cell_eV": 0.39, "states": [{"charge": 2, "net_spin_μB": 4, "structure_in_HSE06": "One Zn lies on a 6-fold site of Al, with 6 O at 1.91 to 2.30 Å. One Zn lies on a 6-fold site of Al, with 6 O at 1.90 to 2.29 Å. Those two atoms are 3.47 Å apart.", "relaxation_is_a_rough_one_from_an_extended_curve_in": "r²SCAN", "relaxation_energy_eV": {"HSE06": 0.71, "DD-r²SCAN": 1.11, "HISS": 1.05, "r²SCAN": 0.48}, "phonon_energy_meV": {"HSE06": 43, "DD-r²SCAN": 50, "HISS": 50, "r²SCAN": 49}, "Huang_Rhys_factor": {"HSE06": 11.0, "DD-r²SCAN": 18.0, "HISS": 17.0, "r²SCAN": 5.4}}, {"charge": 1, "net_spin_μB": 3, "structure_in_HSE06": "One Zn lies on a 6-fold site of Al, with 6 O at 1.92 to 2.35 Å. One Zn lies on a 6-fold site of Al, with 6 O at 1.90 to 2.28 Å. Those two atoms are 3.40 Å apart.", "relaxation_energy_eV": {"HSE06": 0.77, "DD-r²SCAN": 1.29, "HISS": 1.26, "r²SCAN": 0.51}, "phonon_energy_meV": {"HSE06": 46, "DD-r²SCAN": 56, "HISS": 56, "r²SCAN": 55}, "Huang_Rhys_factor": {"HSE06": 12.0, "DD-r²SCAN": 20.0, "HISS": 19.0, "r²SCAN": 5.7}}], "electron_capture": {"reaction": "Zn_Al–Zn_Al(+2) + e⁻ → Zn_Al–Zn_Al(+1)", "centre": "attractive", "energy_released_eV": {"HSE06": 7.88, "DD-r²SCAN": 9.03, "HISS": 8.86, "r²SCAN": 7.38}, "barrier_rests_on_an_extended_curve_in": "HSE06, DD-r²SCAN, HISS and r²SCAN", "barrier_on_the_curves_eV": {"HSE06": "over 2.5", "DD-r²SCAN": "over 2.5", "HISS": "over 2.5", "r²SCAN": "over 2.5"}, "Marcus's_barrier_eV": {"HSE06": "over 2.5", "DD-r²SCAN": "over 2.5", "HISS": "over 2.5", "r²SCAN": "over 2.5"}, "emitted_light_eV": {"HSE06": 7.1, "DD-r²SCAN": 7.74, "HISS": 7.6, "r²SCAN": 6.87}, "its_width_at_0_K_eV": {"HSE06": 0.57, "r²SCAN": 0.52}, "absorbed_light_that_frees_the_carrier_eV": {"DD-r²SCAN": 10.14}, "doubts_on_the_cross_section": "In HSE06 the capture releases over three times its relaxation energy, where one vibration gives far too little, and other routes usually take over. The coupling along the line is very weak, as it is where symmetry forbids it, so other vibrations, or a band just past the edge, may carry the capture. An attractive centre often captures much faster through its hydrogen-like states.", "direct_multiphonon_cross_section_at_300_K_cm²": {"HSE06": "under 1e-24", "DD-r²SCAN": "under 1e-24", "HISS": "under 1e-24", "r²SCAN": "under 1e-24"}, "in_HSE06": {"coupling_eV_per_u½Å": 0.003, "coupling_taken_at": "Zn_Al–Zn_Al(+1)", "Sommerfeld_factor_at_300_K": 20.0}}, "hole_capture": {"reaction": "Zn_Al–Zn_Al(+1) + h⁺ → Zn_Al–Zn_Al(+2)", "centre": "repulsive", "energy_released_eV": {"HSE06": 0.24, "DD-r²SCAN": 1.12, "HISS": 0.59, "r²SCAN": -0.23}, "barrier_rests_on_an_extended_curve_in": "HISS", "barrier_on_the_curves_eV": {"HSE06": 0.08, "DD-r²SCAN": 0.0, "HISS": 0.09}, "Marcus's_barrier_eV": {"HSE06": 0.09, "DD-r²SCAN": 0.0, "HISS": 0.07, "r²SCAN": 0.26}, "absorbed_light_that_frees_the_carrier_eV": {"HSE06": 1.01, "DD-r²SCAN": 2.41, "HISS": 1.85, "r²SCAN": 0.28}, "direct_multiphonon_cross_section_at_300_K_cm²": {"HSE06": 2e-19, "DD-r²SCAN": 5.3e-18, "HISS": 3.5e-19}, "its_range_among_the_hybrids_in_decades": 1.4, "in_HSE06": {"coupling_eV_per_u½Å": 0.019, "coupling_taken_at": "Zn_Al–Zn_Al(+2)", "Sommerfeld_factor_at_300_K": 0.0013, "coefficient_at_300_K_cm³_per_s": 1.6e-12, "cross_section_cm²": {"150 K": 2.2e-20, "450 K": 6.1e-19}, "its_activation_energy_near_300_K_eV": 0.08}}, "agreement_between_methods": {"the_level_lies": {"in the gap's lower half": "HSE06, DD-r²SCAN and HISS", "outside the gap": "r²SCAN"}, "the_lower_barrier_on_the_curves_is": {"the hole's": "HSE06, DD-r²SCAN, HISS and r²SCAN"}, "the_electron's_capture_is": {"inverted": "HSE06, DD-r²SCAN, HISS and r²SCAN"}, "the_hole's_capture_is": {"not inverted": "HSE06, HISS and r²SCAN", "inverted": "DD-r²SCAN"}, "range_of_λ_among_the_hybrids_as_percent_of_its_mean": 45}, "atoms_in_HSE06": {"orbital_that_takes_the_carrier": "By Löwdin's projections at x = 0.5 and one k-point, which can make like atoms differ, it has 21% on O8 (mostly p), 16% on O7 (mostly p), 15% on O3 (mostly p), 14% on O2 (mostly p) and 10% on Zn1 (mostly d), and 4% on the half of the atoms that is furthest from the defect.", "bonds_and_near_distances_that_change_most_Å_from_+2_to_+1": ["O8–Zn1 2.062 → 2.164", "O7–Zn1 2.039 → 2.139", "O3–Al3 1.991 → 1.925", "Al5–O8 1.918 → 1.852", "Al4–O7 1.885 → 1.829", "Al2–O12 1.937 → 1.993"], "columns": "atom | place at x = 0, in Å from the defect's middle | move to x = 1, in Å | moments at x = 0 and 1, in μB | Bader charges likewise", "nearest_atoms": ["Zn1 | -1.16 -0.68 1.09 | 0.00 0.01 -0.10 | 0.17 0.05 | 1.47 1.39", "Zn2 | 1.16 0.68 -1.09 | 0.00 0.00 0.00 | 0.18 0.18 | 1.47 1.47", "O1 | 2.17 2.12 -1.83 | 0.00 0.00 0.00 | 0.12 0.10 | -1.53 -1.54", "O2 | -2.19 0.74 0.35 | -0.03 0.04 -0.03 | 0.16 0.02 | -1.49 -1.61", "O3 | -1.99 -2.24 0.35 | -0.01 -0.04 -0.02 | 0.18 0.02 | -1.48 -1.61", "O4 | 1.98 -0.89 -1.84 | 0.00 0.00 0.00 | 0.18 0.17 | -1.48 -1.50", "O5 | -0.61 0.79 -1.84 | 0.00 0.00 0.00 | 0.02 0.02 | -1.62 -1.62", "O6 | 0.67 -0.60 0.37 | 0.02 0.00 0.00 | 0.30 0.33 | -1.32 -1.31", "O7 | -0.46 0.54 2.57 | 0.00 0.03 0.01 | 0.18 0.01 | -1.50 -1.66", "O8 | -0.52 -1.98 2.56 | 0.03 -0.01 0.01 | 0.27 0.05 | -1.44 -1.64", "O9 | 0.42 1.91 0.40 | -0.01 0.01 0.00 | 0.22 0.24 | -1.48 -1.46", "O10 | 2.79 0.73 0.51 | -0.01 0.01 0.00 | 0.59 0.60 | -1.17 -1.16", "O11 | -2.82 -0.65 2.68 | 0.01 0.00 -0.03 | 0.60 0.65 | -1.16 -1.12", "Al1 | -1.19 -0.71 3.90 | 0.03 -0.01 -0.07 | 0.01 0.01 | 2.59 2.59", "Al2 | -1.22 -3.48 1.65 | 0.01 0.05 0.02 | 0.01 0.00 | 2.59 2.59", "Al3 | -1.20 -3.46 -1.01 | -0.02 0.00 0.03 | 0.00 0.00 | 2.59 2.59", "Al4 | -1.23 2.07 3.37 | 0.02 -0.02 -0.01 | 0.01 0.00 | 2.59 2.59", "Al5 | 1.21 -2.09 3.38 | -0.03 -0.01 -0.01 | 0.01 0.00 | 2.59 2.59", "O12 | -1.94 -4.71 0.33 | 0.01 -0.03 0.01 | 0.02 0.00 | -1.71 -1.72"]}, "curves_in_HSE06": {"columns": "x | Q in u½Å | the cell's energy in eV above its own minimum, of Zn_Al–Zn_Al(+2) | of Zn_Al–Zn_Al(+1). Brackets mark a point that the curve leaves out, as one charge's electrons are changing their state there or before it, and a dash one that wasn't obtained.", "points": ["-2.66 | -3.29 | 2.610 | –", "-1.97 | -2.44 | 1.408 | –", "-1.31 | -1.62 | 0.608 | –", "-0.65 | -0.80 | 0.147 | (0.761)", "0.00 | 0.00 | 0.000 | 0.378", "0.25 | 0.31 | 0.021 | 0.216", "0.50 | 0.62 | 0.082 | 0.097", "0.75 | 0.93 | 0.181 | 0.024", "1.00 | 1.24 | 0.313 | 0.000", "1.60 | 1.98 | (0.705) | 0.143", "2.23 | 2.76 | – | 0.605", "2.86 | 3.54 | – | 1.407", "3.51 | 4.35 | – | 2.609"]}, "host_crystal": {"primitive_cell_Å": ["-4.7596 0.0000 0.0000", "2.3798 -4.1219 0.0000", "-2.3798 1.3740 4.3321"], "supercell_matrix": [[-2, -3, -1], [0, 2, -1], [3, 0, -1]], "nearest_image_Å": 12.7, "means_over_directions_in_r²SCAN": {"optical_permittivity": 3.1, "static_permittivity": 10.1, "mean_longitudinal_optical_phonon_meV": 108}, "masses_of_one_band_and_valley_in_HSE06": {"electron": {"density_of_states": 0.38, "harmonic_mean": 0.38}, "hole": {"density_of_states": 2.1, "harmonic_mean": 0.9}}}, "notes_on_the_results": {"notes_with_values_in_HSE06_unless_they_name_another_method": ["In the search for starts Zn_Al–Zn_Al(+2) had another spin within 0.1 eV, so its spin is undecided.", "In the search for starts Zn_Al–Zn_Al(+1) had another spin within 0.1 eV, so its spin is undecided.", "In the search for starts this pair at +2 lay above its separated parts at every Fermi level, so there it isn't bound, and would last only while they can't move.", "In DD-r²SCAN the carrier moves to other atoms on the way to the valence band, and the curves follow it. Its first orbital might give a lower barrier.", "In DD-r²SCAN and HISS the carrier changes its orbital on the defect between the minima. The curves keep to one orbital, so barriers beyond that change are less sure.", "In r²SCAN the level lies outside the gap, so one of the two charges would give up its carrier to a band."]}, "run_times": ["HSE06 relaxation and search for lower electronic states in our DFT code, 3 runs (190 atoms): 25 to 39 s each on one H100.", "HSE06 in our DFT code: both charges' relaxations, the points of both curves, and the searches for lower electronic states (190 atoms): 163 s on one H100.", "HSE06 relaxation of the perfect supercell, and band edges in the primitive cell, in our DFT code (190 atoms): 22 s on one H200.", "HSE06 electron–phonon couplings with the band edges in our DFT code (190 atoms): 147 s on one H100.", "DD-r²SCAN in our DFT code: both charges' relaxations, the points of both curves, and the searches for lower electronic states (190 atoms): 354 s on one H100.", "DD-r²SCAN relaxation of the perfect supercell, and band edges in the primitive cell, in our DFT code (190 atoms): 14 s on one H200.", "HISS in our DFT code: both charges' relaxations, the points of both curves, and the searches for lower electronic states (190 atoms): 291 s on one H100.", "HISS relaxation of the perfect supercell, and band edges in the primitive cell, in our DFT code (190 atoms): 28 s on one H200.", "r²SCAN in our DFT code: both charges' relaxations, the points of both curves, and the searches for lower electronic states (190 atoms): 796 s on 32 vCPUs (Intel Xeon 6975P-C).", "r²SCAN relaxation of the perfect supercell, and band edges in the primitive cell, in our DFT code (190 atoms): 12 s on 32 vCPUs (AMD EPYC)."]}